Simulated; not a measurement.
{"formula": "NiWO4", "space_group": "P2/c", "property": "relaxed structure and ground state", "method": {"name": "BEEF-vdW", "program": "VASP 6.6.1", "in_general": "The crystal is relaxed with density functional theory in VASP, a plane-wave PAW code, using BEEF-vdW, a nonlocal van der Waals functional that was trained on molecules, solids and surfaces, with spin. DFT starts from a learned potential's guess (PET-MAD or PET-OMat) where that lies near the starting structure, and from the starting structure too where the guess goes far. A few collinear magnetic orders are tried wherever a moment survives, and the relaxation keeps the starting symmetry unless such an order lowers it. All this is at 0 K, for perfectly ordered crystals, without zero-point energy, spin–orbit coupling or a Hubbard U. VASP gives the energies, forces and stresses, and our own optimiser moves the atoms and the cell, with the stress corrected for the finite cutoff."}, "values": {"volume_Å3_per_atom": 11.07, "density_g_per_cm3": 7.66, "formation_energy_eV_per_atom": -1.69, "band_gap_eV": 1.31, "least_direct_gap_eV": 1.4, "magnetic_order": "antiferromagnetic", "net_spin_moment_μB_per_formula_unit": 0.0, "largest_atomic_spin_moment_μB": 1.55}, "structure": {"cell": {"a": 4.645, "b": 5.757, "c": 4.969, "beta": 89.98}, "sites": [["Ni", "2e", 0, 0.157, 0.25], ["W", "2f", 0.5, 0.6793, 0.25], ["O", "4g", 0.2426, 0.1237, 0.5963], ["O", "4g", 0.281, 0.3912, 0.0672]], "relaxed_in": "BEEF-vdW", "starting_structure": "a measured one from the Crystallography Open Database", "before_relaxation": {"space_group": "P2/c", "cell": {"a": 4.599, "b": 5.661, "c": 4.907, "beta": 90.03}, "sites": [["Ni", "2e", 0, 0.1616, 0.25], ["W", "2f", 0.5, 0.6786, 0.25], ["O", "4g", 0.2356, 0.1228, 0.6047], ["O", "4g", 0.2759, 0.3895, 0.0796]]}}, "measured": ["Measured at an unlisted temperature: a = 4.599 Å, b = 5.661 Å, c = 4.907 Å and β = 90.03° (Weitzel, Zeitschrift für Kristallographie 144, 238, 1976; COD 8103678). The relaxed volume is 4.0% larger. In the measured cell, the relaxed fractional coordinates put every atom within 0.07 Å of its measured place."], "notes_on_the_results": {"notes": ["Relaxed NiWO₄: space group P2/c, 12 atoms in the primitive cell, 11.07 Å³ per atom, 7.66 g/cm³", "Neighbours: Ni has 6 O (2 at 2.07, 2 at 2.08 and 2 at 2.11 Å) [NiO₆ octahedron, angles 80 to 99°]. W has 6 O (2 at 1.82, 2 at 1.92 and 2 at 2.15 Å) [WO₆ octahedron, uneven bonds, angles 75 to 103°]. O1 has 1 W at 1.82 Å and 2 Ni at 2.07 and 2.11 Å. O2 has 2 W at 1.92 and 2.15 Å and 1 Ni at 2.08 Å. The shortest Ni–Ni distance is 3.07 Å, W–W 3.23 Å and Ni–W 3.53 Å.", "Formation energy: −1.690 eV per atom, from ferromagnetic fcc Ni (space group Fm-3m), bcc W (space group Im-3m) and O₂ molecules.", "Magnetism: antiferromagnetic, with no net moment. Spins are parallel out to 3.07 Å, and opposed in all of the Ni–Ni pairs at 4.64 Å and in none at 4.67 Å. The spins form alternating (100) layers, 4.6 Å apart. The moments within atomic spheres, whose radii are about 0.4 of each atom's shortest bond and so grow with it, are Ni ±1.55, O1 ±0.07 μB.", "This is the lowest state found from 13 collinear starts. On the structure relaxed from parallel spins, rougher runs with fewer k-points give the states these energies in meV per Ni, by the share of Ni–Ni pairs that are opposed: this order (none at 3.07 Å, all at 4.64 Å and none at 4.67 Å), −23; none at 3.07 Å, all at 4.64 Å and all at 4.67 Å, −14.3; none at 3.07 Å, none at 4.64 Å and all at 4.67 Å, −13.8; half at 3.07 Å, all at 4.64 Å and half at 4.67 Å, −11.4; all at 3.07 Å, all at 4.64 Å and none at 4.67 Å, −9.2; parallel, 0. With the full k-points, and relaxed only where that promised a gain, this state lies 22 meV per Ni below parallel spins. Relaxing this order promised next to no gain, so its structure is the one to which the parallel start relaxed. The list leaves out further states, from −10.1 up.", "Band gap (BEEF-vdW): 1.31 eV, indirect. The least direct gap is 1.40 eV. That is in the zone of the magnetic cell, which is twice as large as the crystal's primitive cell and folds its bands."]}, "run_times": {"this_calculation": ["VASP, BEEF-vdW single point, 10 runs (12 atoms): from 61 s (72 k-points, light settings) to 5.1 min (144 k-points, spin-polarised) on 16 vCPUs, summing to 22 min.", "VASP, BEEF-vdW single point, 11 runs (24 atoms, spin-polarised): from 2.7 min (32 k-points, light settings) to 27 min (36 k-points, light settings) on 32 vCPUs, summing to 78 min.", "The learned potential PET-OMat, finite-difference Hessian to precondition DFT's relaxation (12 atoms): 9 s on 4 vCPUs (Intel Xeon).", "VASP, BEEF-vdW relaxation (12 atoms, 72 k-points, spin-polarised, 5 steps): 6.2 min on 16 vCPUs (Intel Xeon).", "VASP, BEEF-vdW single point with band energies (24 atoms, 72 k-points, bands at 147 k-points, spin-polarised): 29 min on 32 vCPUs (AMD EPYC).", "Together these used 64 vCPU-hours."]}}